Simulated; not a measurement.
{"series": "The ions of MoEtClₙ, in the gas", "what_changes": "the number of Cl ligands, n", "about": "These values are gathered from the members' own records, and the series may have further members that aren't given here. A pair of members is compared in the methods that have both. The methods disagree on it if two put it in opposite orders, each by more than any stated margin, and it's otherwise too close to tell if one is within that margin. Signs are counted likewise. A percentage is null where the mean size is within the margin. Agreement between methods doesn't show that they're right.", "quantities": [{"quantity": "the vertical ionisation energy, in eV", "methods_and_checks": ["Single points in PySCF, in a triple-zeta basis with diffuse functions (quadruple zeta for CCSD(T)), on ωB97X-D3(BJ) structures, with a shared spin–orbit shift and, unless the value is vertical, zero-point energy. A member may never have been made. The check that follows covers only the members that are marked as within it. On 24 measured vertical ionisation energies of transition metals' compounds (d⁰ and d¹⁰ halides and oxides, metallocenes and two carbonyls), ωB97M-V is off by a mean of 0.22 eV (2.3%), which passes the limit of 5% that was set beforehand, as do its trends."], "members": [{"member": "MoEt", "ωB97M-V": 6.97, "PBE0-D3(BJ)": 7.15, "r²SCAN-D4": 7.35, "B2GP-PLYP-D3(BJ)": 7.08, "CCSD(T)": 7.18}, {"member": "MoEtCl", "note": "MoEtCl has 1 further Mo–H contact at a bonding distance (2.01 Å).", "ωB97M-V": 7.77, "PBE0-D3(BJ)": 7.86, "r²SCAN-D4": 7.94, "B2GP-PLYP-D3(BJ)": 7.85, "CCSD(T)": 7.93}, {"member": "MoEtCl3", "ωB97M-V": 8.57, "PBE0-D3(BJ)": 8.43, "r²SCAN-D4": 8.19, "B2GP-PLYP-D3(BJ)": 8.27, "CCSD(T)": 8.4}, {"member": "MoEtCl4", "ωB97M-V": 8.93, "PBE0-D3(BJ)": 8.68, "r²SCAN-D4": 8.37, "B2GP-PLYP-D3(BJ)": 8.39, "CCSD(T)": 8.64}], "agreement": {"margin": 0.05, "all methods": {"on_each_member's_sign": {"agree": 4, "disagree": 0}, "on_each_pair's_order": {"agree": 6, "disagree": 0}}, "PBE0-D3(BJ) against ωB97M-V": {"on_each_member's_sign": {"agree": 4, "disagree": 0}, "on_each_pair's_order": {"agree": 6, "disagree": 0}, "mean_difference": -0.03, "mean_absolute_difference_as_percent_of_the_mean_size": 2.0, "mean_absolute_difference_in_changes_between_members_as_percent_of_their_mean_size": 22.8}, "r²SCAN-D4 against ωB97M-V": {"on_each_member's_sign": {"agree": 4, "disagree": 0}, "on_each_pair's_order": {"agree": 6, "disagree": 0}, "mean_difference": -0.0975, "mean_absolute_difference_as_percent_of_the_mean_size": 4.6, "mean_absolute_difference_in_changes_between_members_as_percent_of_their_mean_size": 50.4}, "B2GP-PLYP-D3(BJ) against ωB97M-V": {"on_each_member's_sign": {"agree": 4, "disagree": 0}, "on_each_pair's_order": {"agree": 6, "disagree": 0}, "mean_difference": -0.162, "mean_absolute_difference_as_percent_of_the_mean_size": 3.2, "mean_absolute_difference_in_changes_between_members_as_percent_of_their_mean_size": 34.9}, "CCSD(T) against ωB97M-V": {"on_each_member's_sign": {"agree": 4, "disagree": 0}, "on_each_pair's_order": {"agree": 6, "disagree": 0}, "mean_difference": -0.0225, "mean_absolute_difference_as_percent_of_the_mean_size": 2.6, "mean_absolute_difference_in_changes_between_members_as_percent_of_their_mean_size": 27.4}}}, {"quantity": "the adiabatic ionisation energy, in eV", "methods_and_checks": ["Single points in PySCF, in a triple-zeta basis with diffuse functions (quadruple zeta for CCSD(T)), on ωB97X-D3(BJ) structures, with a shared spin–orbit shift and, unless the value is vertical, zero-point energy. A member may never have been made. Each ion has the lowest form that any start reached. Other isomers weren't searched for, and may lie lower. The check that follows covers only the members that are marked as within it. On 23 measured adiabatic ionisation energies of transition metals' compounds (small oxides, carbonyls, Cp compounds and three monofluorides), ωB97M-V is off by a mean of 0.22 eV (2.9%), which passes the limit of 5% that was set beforehand, as do its trends."], "members": [{"member": "MoEt", "note": "MoEt⁺ has 1 new Mo–C contact at a bonding distance (2.40 Å) and 1 new Mo–H contact at a bonding distance (1.95 Å). So this value isn't comparable with an intact ion's.", "ωB97M-V": 6.5, "PBE0-D3(BJ)": 6.65, "r²SCAN-D4": 6.77, "B2GP-PLYP-D3(BJ)": 6.59, "CCSD(T)": 6.65}, {"member": "MoEtCl", "note": "MoEtCl has 1 further Mo–H contact at a bonding distance (2.01 Å).", "ωB97M-V": 7.62, "PBE0-D3(BJ)": 7.64, "r²SCAN-D4": 7.61, "B2GP-PLYP-D3(BJ)": 7.63, "CCSD(T)": 7.74}, {"member": "MoEtCl3", "note": "MoEtCl3⁺ has 1 new Mo–H contact at a bonding distance (2.12 Å). So this value isn't comparable with an intact ion's.", "ωB97M-V": 8.23, "PBE0-D3(BJ)": 8.1, "r²SCAN-D4": 7.97, "B2GP-PLYP-D3(BJ)": 8.0, "CCSD(T)": 8.14}, {"member": "MoEtCl4", "note": "MoEtCl4⁺ has 1 stretched or broken Mo–C bond (3.45 Å) and 1 new C–Cl contact at a bonding distance (1.87 Å). So this value isn't comparable with an intact ion's.", "ωB97M-V": 7.71, "PBE0-D3(BJ)": 7.75, "r²SCAN-D4": 7.9, "B2GP-PLYP-D3(BJ)": 7.93, "CCSD(T)": 7.97}], "agreement": {"margin": 0.05, "all methods": {"on_each_member's_sign": {"agree": 4, "disagree": 0}, "on_each_pair's_order": {"agree": 6, "disagree": 0}}, "PBE0-D3(BJ) against ωB97M-V": {"on_each_member's_sign": {"agree": 4, "disagree": 0}, "on_each_pair's_order": {"agree": 6, "disagree": 0}, "mean_difference": 0.02, "mean_absolute_difference_as_percent_of_the_mean_size": 1.1, "mean_absolute_difference_in_changes_between_members_as_percent_of_their_mean_size": 16.3}, "r²SCAN-D4 against ωB97M-V": {"on_each_member's_sign": {"agree": 4, "disagree": 0}, "on_each_pair's_order": {"agree": 6, "disagree": 0}, "mean_difference": 0.0475, "mean_absolute_difference_as_percent_of_the_mean_size": 2.4, "mean_absolute_difference_in_changes_between_members_as_percent_of_their_mean_size": 33.9}, "B2GP-PLYP-D3(BJ) against ωB97M-V": {"on_each_member's_sign": {"agree": 4, "disagree": 0}, "on_each_pair's_order": {"agree": 6, "disagree": 0}, "mean_difference": 0.0225, "mean_absolute_difference_as_percent_of_the_mean_size": 1.8, "mean_absolute_difference_in_changes_between_members_as_percent_of_their_mean_size": 27.1}, "CCSD(T) against ωB97M-V": {"on_each_member's_sign": {"agree": 4, "disagree": 0}, "on_each_pair's_order": {"agree": 6, "disagree": 0}, "mean_difference": 0.11, "mean_absolute_difference_as_percent_of_the_mean_size": 2.1, "mean_absolute_difference_in_changes_between_members_as_percent_of_their_mean_size": 20.5}}}, {"quantity": "the adiabatic electron affinity, in eV", "methods_and_checks": ["Single points in PySCF, in a triple-zeta basis with diffuse functions (quadruple zeta for CCSD(T)), on ωB97X-D3(BJ) structures, with a shared spin–orbit shift and, unless the value is vertical, zero-point energy. A member may never have been made. Each ion has the lowest form that any start reached. Other isomers weren't searched for, and may lie lower. The check that follows covers only the members that are marked as within it. On 36 measured adiabatic electron affinities of transition metals' compounds (mostly oxides and carbonyls, with only two halides), ωB97M-V is off by a mean of 0.20 eV (9.8%), which passes the limit of 12% that was set beforehand, as do its trends."], "members": [{"member": "MoEt", "note": "In the reference determinant of B2GP-PLYP-D3(BJ), MoEt⁻ is a mixture of spins (⟨S²⟩ is 6.59, against 6.00 for a pure quintet), which makes B2GP-PLYP-D3(BJ) less sure.", "ωB97M-V": 0.58, "PBE0-D3(BJ)": 0.33, "r²SCAN-D4": 0.33, "B2GP-PLYP-D3(BJ)": 0.43, "CCSD(T)": 0.63}, {"member": "MoEtCl", "note": "MoEtCl has 1 further Mo–H contact at a bonding distance (2.01 Å). MoEtCl⁻ has 1 stretched or broken Mo–H bond (3.39 Å). So this value isn't comparable with an intact ion's.", "ωB97M-V": 1.06, "PBE0-D3(BJ)": 1.05, "r²SCAN-D4": 1.01, "B2GP-PLYP-D3(BJ)": 1.04, "CCSD(T)": 1.13}, {"member": "MoEtCl3", "ωB97M-V": 2.4, "PBE0-D3(BJ)": 2.21, "r²SCAN-D4": 2.08, "B2GP-PLYP-D3(BJ)": 2.19, "CCSD(T)": 2.34}, {"member": "MoEtCl4", "ωB97M-V": 3.79, "PBE0-D3(BJ)": 3.55, "r²SCAN-D4": 3.4, "B2GP-PLYP-D3(BJ)": 3.49, "CCSD(T)": 3.63}], "agreement": {"margin": 0.05, "all methods": {"on_each_member's_sign": {"agree": 4, "disagree": 0}, "on_each_pair's_order": {"agree": 6, "disagree": 0}}, "PBE0-D3(BJ) against ωB97M-V": {"on_each_member's_sign": {"agree": 4, "disagree": 0}, "on_each_pair's_order": {"agree": 6, "disagree": 0}, "mean_difference": -0.173, "mean_absolute_difference_as_percent_of_the_mean_size": 8.8, "mean_absolute_difference_in_changes_between_members_as_percent_of_their_mean_size": 7.0}, "r²SCAN-D4 against ωB97M-V": {"on_each_member's_sign": {"agree": 4, "disagree": 0}, "on_each_pair's_order": {"agree": 6, "disagree": 0}, "mean_difference": -0.253, "mean_absolute_difference_as_percent_of_the_mean_size": 12.9, "mean_absolute_difference_in_changes_between_members_as_percent_of_their_mean_size": 9.9}, "B2GP-PLYP-D3(BJ) against ωB97M-V": {"on_each_member's_sign": {"agree": 4, "disagree": 0}, "on_each_pair's_order": {"agree": 6, "disagree": 0}, "mean_difference": -0.17, "mean_absolute_difference_as_percent_of_the_mean_size": 8.7, "mean_absolute_difference_in_changes_between_members_as_percent_of_their_mean_size": 8.2}, "CCSD(T) against ωB97M-V": {"on_each_member's_sign": {"agree": 4, "disagree": 0}, "on_each_pair's_order": {"agree": 6, "disagree": 0}, "mean_difference": -0.025, "mean_absolute_difference_as_percent_of_the_mean_size": 4.3, "mean_absolute_difference_in_changes_between_members_as_percent_of_their_mean_size": 7.3}}}, {"quantity": "the peak of the total cross section for ionisation by electrons, in Å²", "methods_and_checks": ["The binary-encounter-Bethe (BEB) model, on PySCF's Hartree–Fock orbitals with its threshold moved to DFT's ionisation energy, or on G₀W₀'s levels from ωB97X-D3(BJ). Both have core potentials beyond Ne. On 1 measured peak cross section of a transition metal's compound, BEB on Hartree–Fock's levels is off by 0.30 Å² (2.0%), but that is too few to judge."], "members": [{"member": "MoEt", "BEB on Hartree–Fock's levels": 12.1, "BEB on G₀W₀'s levels": 14.1}, {"member": "MoEtCl", "note": "MoEtCl has 1 further Mo–H contact at a bonding distance (2.01 Å).", "BEB on Hartree–Fock's levels": 14.1, "BEB on G₀W₀'s levels": 16.3}, {"member": "MoEtCl3", "BEB on Hartree–Fock's levels": 18.6, "BEB on G₀W₀'s levels": 21.5}, {"member": "MoEtCl4", "BEB on Hartree–Fock's levels": 21.1, "BEB on G₀W₀'s levels": 25.0}], "agreement": {"BEB on G₀W₀'s levels against BEB on Hartree–Fock's levels": {"on_each_member's_sign": {"agree": 4, "disagree": 0}, "on_each_pair's_order": {"agree": 6, "disagree": 0}, "mean_difference": 2.75, "mean_absolute_difference_as_percent_of_the_mean_size": 16.7, "mean_absolute_difference_in_changes_between_members_as_percent_of_their_mean_size": 20.3}}}, {"quantity": "the mean static electronic polarisability, in Å³", "methods_and_checks": ["ωB97M-V without its VV10 term, in PySCF, with all electrons in x2c-TZVPPall and diffuse functions. The polarisability is the electronic part alone, from the dipole in small static fields. The check that follows covers only the members that are marked as within it. On 16 measured polarisabilities (of hydrides, halides, three metallocenes and OsO4), ωB97M-V is off by a mean of 0.31 Å³ (3.6%), which passes the limit of 6% that was set beforehand, as do its trends."], "members": [{"member": "MoEt", "ωB97M-V": 14.4}, {"member": "MoEtCl", "note": "MoEtCl has 1 further Mo–H contact at a bonding distance (2.01 Å).", "ωB97M-V": 12.7}, {"member": "MoEtCl3", "ωB97M-V": 16.8}, {"member": "MoEtCl4", "ωB97M-V": 19.6}]}]}